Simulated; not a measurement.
{"formula": "SrCa3Pd", "space_group": "Pm", "property": "plasma frequency and Fermi velocity", "method": {"name": "r²SCAN", "program": "The DFT code and BoltzTraP2 26.3.1", "known_error": "In our tests on 28 metals, its plasma frequencies missed the measured ones by 13% in the median and were mostly too high, most of all in the magnets Fe and FeSn, at 1.7 and 2.6 times the measured."}, "notes": ["BoltzTraP2 interpolated the bands from 3144 irreducible k-points. The sums over the Fermi surface are at 300 K, without spin–orbit coupling. The plasma frequency is Drude's, unscreened. All electrons are taken to have one mean free path λ, which isn't calculated. Correlations that make electrons heavier are left out."], "values": {"plasma_frequency_eV": 2.37, "rms_fermi_velocity_1e5_m_per_s": 3.19, "resistivity_times_mean_free_path_1e-16_ohm_m2": 30.5, "lowest_plasma_frequency_eV": 2.3, "highest_plasma_frequency_eV": 2.51, "resistivity_times_mean_free_path_along_best_axis_1e-16_ohm_m2": 28.0, "resistivity_times_mean_free_path_along_worst_axis_1e-16_ohm_m2": 34.2}, "structure": {"cell": {"a": 9.585, "b": 4.014, "c": 9.759, "beta": 102.75}, "sites": [["Sr", "1a", 0, 0, 0], ["Sr", "1a", 0.1397, 0, 0.3947], ["Ca", "1a", 0.322, 0, 0.796], ["Ca", "1a", 0.7309, 0, 0.2949], ["Ca", "1b", 0.3692, 0.5, 0.1514], ["Ca", "1b", 0.5297, 0.5, 0.5569], ["Ca", "1b", 0.6681, 0.5, 0.9414], ["Ca", "1b", 0.9166, 0.5, 0.644], ["Pd", "1a", 0.7212, 0, 0.7316], ["Pd", "1b", 0.9174, 0.5, 0.2126]], "relaxed_in": "r²SCAN", "starting_structure": "a calculated one from the Alexandria database"}, "ground_state": {"method": "r²SCAN", "program": "dft", "energy_above_hull_meV_per_atom": 49, "magnetic_order": "none"}, "notes_on_the_results": {"notes": ["The plasma frequency is 2.51 eV at 2° from [10−1] and 2.30 across that direction, with a root mean square of 2.37. On their own k-mesh, these sums have 0.78 states per eV and atom at the Fermi level.", "The resistivity times λ is 28.0 × 10⁻¹⁶ Ω m² at 18° from [10−1], 30.0 along b and 34.2 at 19° from [101], with a harmonic mean of 30.5."]}, "run_times": {"this_property": ["r²SCAN single point with band energies, 10 runs (10 atoms, 120 k-points): from 43 s (bands at 162 k-points) to 2.6 min (bands at 1,572 k-points) on 16 vCPUs (Intel Xeon), summing to 14 min.", "BoltzTraP2, band interpolation and Boltzmann transport, 5 runs (10 atoms, 9 bands): from 2 s (64 irreducible k-points) to 54 s (3,144 irreducible k-points) on 4 vCPUs (AMD EPYC), summing to 68 s.", "Together these used 3.9 vCPU-hours."]}}